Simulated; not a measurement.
{"formula": "K2Tl3NpO6", "space_group": "C2/m", "property": "electric field gradients and quadrupole couplings", "method": {"name": "r²SCAN", "program": "dft", "known_error": "In our tests on 74 crystals, 83 quadrupole couplings of various elements lay typically 10% from the measured ones, and within 25% four times in five, though small ones can be far off."}, "notes": ["The gradients are for atoms at rest. Vzz is the tensor's principal value of largest size. A coupling is the size of eQVzz/h, for the isotope's tabulated quadrupole moment Q (Stone, IAEA, INDC(NDS)-0833, 2021). A site's number counts its element's sites in the structure's order. The gradients are calculated with harder PAW data than usual, which can change the gradients at elements other than Np by about a tenth.", "Spin–orbit coupling is left out, which can move the gradients at and beside Tl and Np. In our tests it moved some heavy elements' by next to nothing, and Bi's in Bi₂Se₃ by over half.", "The remaining notes are on the crystal's structure and ground state.", "Where empty 5f levels set the gap, that in r²SCAN can be far narrower than a hybrid functional's, and we haven't tested it against measurement.", "With spin–orbit coupling a gap in r²SCAN is usually too narrow, so it needn't be nearer the real one than the gap without."], "caution": "Some of these results are doubtful; see the notes after them.", "values": {"sites": {"K": {"Vzz_1e21_V_per_m2": 2.35, "asymmetry": 0.73, "isotope": "39K", "quadrupole_coupling_size_MHz": 3.43, "highest_NQR_line_MHz": 1.86}, "Tl1": {"Vzz_1e21_V_per_m2": -9.34, "asymmetry": 0.87}, "Tl2": {"Vzz_1e21_V_per_m2": -17.0, "asymmetry": 0.93}, "Np": {"Vzz_1e21_V_per_m2": -33.3, "asymmetry": 0.1, "Vzz_axis": "towards a neighbouring O"}, "O1": {"Vzz_1e21_V_per_m2": 1.79, "asymmetry": 0.66, "isotope": "17O", "quadrupole_coupling_size_MHz": 1.11, "highest_NQR_line_MHz": 0.31}, "O2": {"Vzz_1e21_V_per_m2": 2.79, "asymmetry": 0.53, "isotope": "17O", "quadrupole_coupling_size_MHz": 1.73, "highest_NQR_line_MHz": 0.494}}}, "structure": {"cell": {"a": 6.567, "b": 11.455, "c": 6.408, "beta": 107.65}, "sites": [["K", "4g", 0, 0.1684, 0], ["Tl", "2c", 0, 0, 0.5], ["Tl", "4h", 0, 0.3428, 0.5], ["Np", "2b", 0, 0.5, 0], ["O", "4i", 0.3203, 0, 0.2348], ["O", "8j", 0.1878, 0.379, 0.173]], "relaxed_in": "r²SCAN", "starting_structure": "a calculated one from the Alexandria database"}, "ground_state": {"method": "r²SCAN", "program": "dft", "energy_above_hull_meV_per_atom": 59, "magnetic_order": "none"}, "notes_on_the_results": {"notes": ["Where the asymmetry is near 1, Vzz's sign and axis say little."]}, "run_times": {"this_property": ["r²SCAN single point with electric field gradients (12 atoms, 192 k-points, 800 eV cutoff): 2.0 min on 4 vCPUs (Intel Xeon)."]}}